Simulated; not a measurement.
{"material": "HfO2 with Lu on 12.5% of the cation sites and Ta on 12.5% of the cation sites, stress-free", "wanted": "its permittivity, stiffness and piezoelectric constants", "series": ["Fluorite oxides with 4 Lu on cation sites and 4 Ta on cation sites, in a cell of 32 formula units, stress-free: the host changes", "HfO2 with 4 X on cation sites and 4 Ta on cation sites, in a cell of 32 formula units, stress-free: the element X changes", "HfO2 with n Lu on cation sites and n Ta on cation sites, in a cell of 32 formula units, stress-free: the number n changes"], "method": "Plane-wave PAW DFT in our DFT code, at 0 K, in a neutral periodic cell of 32 formula units, Hf24Lu4Ta4O64, with a smooth cutoff centred at 570 eV (510 in HSE06). Structures were searched with the learned potential PET-MAD, and relaxed on the forces of r²SCAN+rVV10. The cations are in one fixed quasi-random arrangement. The search for the tetragonal phase leans against forms in which Hf and Zr lose their eighth bond, so such a form can lie lower. The cell's edges are relaxed and its angles held, but for the monoclinic one. Values in r²SCAN, PBEsol, LDA and HSE06 are each relaxed again in that functional, on its own lattice. Gaps are between the last filled and the first empty level on four k-points that include Γ, after a search for lower electronic states. Optical permittivities and Born charges are by perturbation theory, on k-points that our DFT code refines. The ions' harmonic response, the stiffness and the Berry phases are by finite differences on the k-point (¼, ¼, ¼), and in HSE06 on those four points.", "definitions": "Permittivities are relative and at fixed strain, stiffnesses are at fixed field, and piezoelectric constants are the proper ones. All are those of one domain, with no part from moving walls, hopping defects or a change of phase. Axes 1, 2 and 3 are x, y and z, which lie along or near each cell's a, b and c. In the polar phase a is the long axis, and c points along the polarisation as counted from the fluorite structure. The tetragonal phase has a cell like the fluorite's, and its fourfold axis is that of its largest shift, which is usually a. d33f is along c, with the plane across it clamped. A mean is a third of the trace. The effective polar frequency is that at which one vibration with all the Born charges' strength would give the ions' part of the permittivity. The shifts are means along axis 3, for a field or a strain along it, and linearity is tested only there. Coordinations are Hoppe's effective ones.", "known_errors": ["Mean errors of r²SCAN+rVV10 against measurements at room temperature, with marks that were set beforehand: monoclinic and polar fluorites' static permittivity, 17% on 4 values (mark 25%); bulk yttria-stabilised zirconia's static permittivity, 21% on 4 values (mark 20%) and 44% on 1 change with doping, which misses; doped tetragonal and cubic films' static permittivity, 41% on 6 values (mark 25%), which misses; yttria-stabilised zirconia's optical permittivity, 9% on 1 value (mark 10%).", "For HfO2 and its alloys alone, the sizes were off by these amounts: static permittivity −31 to +145% (8 values).", "For ZrO2 and its alloys alone, the sizes were off by these amounts: static permittivity −11 to +27% (6 values); optical permittivity +9% (1 value).", "Laboratories differ by up to about half on these permittivities. Stiffnesses, piezoelectric constants, strained films and uncompensated vacancies weren't checked against measurements.", "Against denser k-meshes, in one or two doped cells, the semilocal permittivities, stiffnesses and e33 moved by 0.2% at most, and the shears' e by under 2%, but the one k-point splits tetragonal HfO2's two equal principal values by up to 6%.", "In 16 polar cells VASP, along our DFT code's patterns of shifts, differed on average by 2.9% in the ions' part of ε33, 3.7% in e33 and 0.6% in C33.", "In 3 doped hafnias, the standard deviation between two or three quasi-random arrangements was 0 to 2% in the monoclinic phase's mean static permittivity, 1 to 5% in the polar one's, 18 to 39% in the tetragonal one's and 7 to 43% in e33.", "In 5 doped zirconias, the standard deviation between two or three quasi-random arrangements was 0 to 1% in the monoclinic phase's mean static permittivity, 1 to 10% in the polar one's, 2 to 7% in the tetragonal one's and 3 to 32% in e33."], "doubts": ["Some of these results are doubtful; see the notes after them."], "phases": {"polar orthorhombic (Pca2₁)": {"mean_static_permittivity": {"r²SCAN+rVV10": 21.9, "r²SCAN": 22.7, "PBEsol": 23.3, "LDA": 21.9, "HSE06": 22.0}, "static_permittivity_11_22_33": {"r²SCAN+rVV10": [19.6, 24.0, 22.1], "r²SCAN": [20.1, 25.1, 23.0], "PBEsol": [20.9, 25.9, 22.9], "LDA": [19.8, 24.4, 21.4], "HSE06": [19.4, 24.1, 22.6]}, "mean_optical_permittivity": {"r²SCAN+rVV10": 4.8, "r²SCAN": 4.77, "PBEsol": 5.22, "LDA": 5.24, "HSE06": 4.46}, "e33_C_per_m2": {"r²SCAN+rVV10": -1.42, "r²SCAN": -1.32, "PBEsol": -1.34, "LDA": -1.47, "HSE06": -1.36}, "e31_C_per_m2": {"r²SCAN+rVV10": -1.75, "r²SCAN": -2.1, "PBEsol": -1.7, "LDA": -1.37, "HSE06": -2.18}, "e32_C_per_m2": {"r²SCAN+rVV10": -1.46, "r²SCAN": -1.51, "PBEsol": -1.4, "LDA": -1.33, "HSE06": -1.48}, "e15_C_per_m2": {"r²SCAN+rVV10": -0.26, "r²SCAN": -0.34, "PBEsol": -0.26, "LDA": -0.18, "HSE06": -0.36}, "e24_C_per_m2": {"r²SCAN+rVV10": 0.68, "r²SCAN": 0.67, "PBEsol": 0.72, "LDA": 0.74, "HSE06": 0.58}, "d33_pm_per_V": {"r²SCAN+rVV10": -2.2, "r²SCAN": -1.6, "PBEsol": -2.0, "LDA": -2.6, "HSE06": -1.7}, "d31_pm_per_V": {"r²SCAN+rVV10": -3.3, "r²SCAN": -4.9, "PBEsol": -3.3, "LDA": -1.8, "HSE06": -5.4}, "d32_pm_per_V": {"r²SCAN+rVV10": -1.7, "r²SCAN": -1.6, "PBEsol": -1.7, "LDA": -1.7, "HSE06": -1.4}, "d15_pm_per_V": {"r²SCAN+rVV10": -2.8, "r²SCAN": -3.9, "PBEsol": -2.9, "LDA": -1.8, "HSE06": -4.3}, "d24_pm_per_V": {"r²SCAN+rVV10": 7.2, "r²SCAN": 7.3, "PBEsol": 8.2, "LDA": 8.0, "HSE06": 6.1}, "d33f_pm_per_V": {"r²SCAN+rVV10": -3.67, "r²SCAN": -3.41, "PBEsol": -3.61, "LDA": -3.81, "HSE06": -3.45}, "C11_C22_C33_GPa": {"r²SCAN+rVV10": [384, 403, 388], "r²SCAN": [353, 399, 390], "PBEsol": [368, 384, 372], "LDA": [411, 405, 386], "HSE06": [342, 404, 395]}, "C23_C13_C12_GPa": {"r²SCAN+rVV10": [130, 113, 149], "r²SCAN": [128, 101, 134], "PBEsol": [128, 112, 145], "LDA": [137, 130, 166], "HSE06": [128, 96, 130]}, "C44_C55_C66_GPa": {"r²SCAN+rVV10": [95, 94, 136], "r²SCAN": [92, 86, 130], "PBEsol": [87, 87, 128], "LDA": [93, 97, 139], "HSE06": [95, 84, 128]}, "Hill_bulk_and_shear_moduli_GPa": {"r²SCAN+rVV10": [217, 115], "r²SCAN": [207, 111], "PBEsol": [210, 108], "LDA": [229, 115], "HSE06": [204, 111]}, "gap_eV": {"r²SCAN+rVV10": 4.0, "r²SCAN": 4.04, "PBEsol": 3.54, "LDA": 3.5, "HSE06": 5.28}, "lattice_constants_A": {"r²SCAN+rVV10": [5.235, 5.025, 5.053], "r²SCAN": [5.254, 5.037, 5.07], "PBEsol": [5.233, 5.024, 5.052], "LDA": [5.185, 4.983, 5.006], "HSE06": [5.253, 5.042, 5.073]}, "what_explains_them_in_r²SCAN+rVV10": {"volume_per_cation_site_A3": 33.24, "density_g_per_cm3": 10.509, "by_element": {"Lu": {"coordination": 6.7, "bond_A": 2.222, "bader_charge_e": 2.22, "mean_born_charge_e": 3.9, "shift_against_O_pm_per_MV_per_cm": 0.71, "shift_against_O_pm_per_percent_of_strain": -1.33}, "Hf": {"coordination": 6.7, "bond_A": 2.131, "bader_charge_e": 2.73, "mean_born_charge_e": 5.23, "shift_against_O_pm_per_MV_per_cm": 0.71, "shift_against_O_pm_per_percent_of_strain": -1.03}, "Ta": {"coordination": 6.5, "bond_A": 2.041, "bader_charge_e": 3.04, "mean_born_charge_e": 6.21, "shift_against_O_pm_per_MV_per_cm": 0.66, "shift_against_O_pm_per_percent_of_strain": -0.96}, "O": {"coordination": 3.3, "bond_A": 2.124, "bader_charge_e": -1.35, "mean_born_charge_e": -2.59}}, "largest_shear_stress_that_the_held_shape_leaves_GPa": 0.3, "anions'_mean_polar_shift_A": 0.287, "effective_polar_frequency_per_cm": 304, "ions'_part_of_the_permittivity_33": {"linear": 17.3, "between fields of ±1 MV/cm": 17.3}, "with_the_ions_clamped": {"e33_C_per_m2": 0.62, "C33_GPa": 449}, "ions'_part_of_e33_C_per_m2": {"linear": -2.05, "between strains of ±0.5%": -2.05}}}, "tetragonal (P4₂/nmc)": {"mean_static_permittivity": {"r²SCAN+rVV10": 40.5, "r²SCAN": 53.8, "PBEsol": 43.1, "LDA": 36.6, "HSE06": 46.1}, "static_permittivity's_principal_values": {"r²SCAN+rVV10": [22.3, 46.1, 53.2], "r²SCAN": [21.7, 51.5, 88.1], "PBEsol": [23.9, 47.8, 57.4], "LDA": [25.9, 40.7, 43.3], "HSE06": [22.3, 45.2, 70.8]}, "mean_optical_permittivity": {"r²SCAN+rVV10": 4.78, "r²SCAN": 4.74, "PBEsol": 5.2, "LDA": 5.24, "HSE06": 4.45}, "Hill_bulk_and_shear_moduli_GPa": {"r²SCAN+rVV10": [206, 62]}, "gap_eV": {"r²SCAN+rVV10": 4.15, "r²SCAN": 4.2, "PBEsol": 3.67, "LDA": 3.58, "HSE06": 5.42}, "lattice_constants_A": {"r²SCAN+rVV10": [5.08, 5.163, 5.067], "r²SCAN": [5.091, 5.19, 5.078], "PBEsol": [5.079, 5.156, 5.066], "LDA": [5.037, 5.093, 5.024], "HSE06": [5.093, 5.182, 5.081]}, "share_of_Hf_and_Zr_with_eight_bonds_of_those_that_vacancies_allow": {"r²SCAN+rVV10": 0.79, "r²SCAN": 0.79, "PBEsol": 0.79, "LDA": 0.83, "HSE06": 0.75}, "what_explains_them_in_r²SCAN+rVV10": {"volume_per_cation_site_A3": 33.22, "density_g_per_cm3": 10.513, "by_element": {"Lu": {"coordination": 7.6, "bond_A": 2.276, "bader_charge_e": 2.24, "mean_born_charge_e": 3.96, "shift_against_O_pm_per_MV_per_cm": 2.12}, "Hf": {"coordination": 6.7, "bond_A": 2.14, "bader_charge_e": 2.74, "mean_born_charge_e": 5.29, "shift_against_O_pm_per_MV_per_cm": 1.72}, "Ta": {"coordination": 5.0, "bond_A": 1.957, "bader_charge_e": 3.01, "mean_born_charge_e": 6.03, "shift_against_O_pm_per_MV_per_cm": 1.46}, "O": {"coordination": 3.2, "bond_A": 2.126, "bader_charge_e": -1.36, "mean_born_charge_e": -2.61}}, "largest_shear_stress_that_the_held_shape_leaves_GPa": 0.3, "anions'_mean_tetragonal_shift_along_a_b_c_A": [0.1, 0.24, 0.07], "effective_polar_frequency_per_cm": 209, "ions'_part_of_the_permittivity_33": {"linear": 42.5, "between fields of ±1 MV/cm": 43.3}}}, "monoclinic (P2₁/c)": {"mean_static_permittivity": {"r²SCAN+rVV10": 18.1, "r²SCAN": 18.5, "PBEsol": 19.1, "LDA": 18.2, "HSE06": 17.8}, "static_permittivity's_principal_values": {"r²SCAN+rVV10": [14.7, 18.9, 20.7], "r²SCAN": [15.1, 19.2, 21.2], "PBEsol": [15.5, 19.7, 22.0], "LDA": [14.7, 18.9, 21.0], "HSE06": [14.8, 18.3, 20.3]}, "mean_optical_permittivity": {"r²SCAN+rVV10": 4.66, "r²SCAN": 4.62, "PBEsol": 5.04, "LDA": 5.08, "HSE06": 4.31}, "Hill_bulk_and_shear_moduli_GPa": {"r²SCAN+rVV10": [177, 100]}, "gap_eV": {"r²SCAN+rVV10": 3.82, "r²SCAN": 3.84, "PBEsol": 3.35, "LDA": 3.3, "HSE06": 5.02}, "lattice_constants_A": {"r²SCAN+rVV10": [5.255, 5.093, 5.195], "r²SCAN": [5.296, 5.118, 5.191], "PBEsol": [5.273, 5.103, 5.184], "LDA": [5.21, 5.051, 5.151], "HSE06": [5.307, 5.132, 5.183]}, "what_explains_them_in_r²SCAN+rVV10": {"angles_deg": [90.0, 90.0, 99.2], "volume_per_cation_site_A3": 34.31, "density_g_per_cm3": 10.181, "by_element": {"Lu": {"coordination": 6.7, "bond_A": 2.21, "bader_charge_e": 2.21, "mean_born_charge_e": 3.84, "shift_against_O_pm_per_MV_per_cm": 0.46}, "Hf": {"coordination": 6.7, "bond_A": 2.126, "bader_charge_e": 2.72, "mean_born_charge_e": 5.17, "shift_against_O_pm_per_MV_per_cm": 0.52}, "Ta": {"coordination": 6.5, "bond_A": 2.042, "bader_charge_e": 3.03, "mean_born_charge_e": 6.2, "shift_against_O_pm_per_MV_per_cm": 0.51}, "O": {"coordination": 3.4, "bond_A": 2.122, "bader_charge_e": -1.35, "mean_born_charge_e": -2.57}}, "largest_shear_stress_that_the_held_shape_leaves_GPa": 0.7, "effective_polar_frequency_per_cm": 339, "ions'_part_of_the_permittivity_33": {"linear": 14.1, "between fields of ±1 MV/cm": 14.2}}}}, "changes": {"from": "HfO2, stress-free", "the polar phase's mean static permittivity": {"r²SCAN+rVV10": 1.0, "r²SCAN": 1.1, "PBEsol": 1.0, "LDA": 0.8, "HSE06": 1.2, "methods_agree_on_the_sign": "yes"}, "the polar phase's e33, in C/m²": {"r²SCAN+rVV10": -0.02, "r²SCAN": -0.05, "PBEsol": 0.0, "LDA": 0.0, "HSE06": -0.06, "methods_agree_on_the_sign": "too close to tell"}, "the polar phase's d33 with its plane clamped, in pm/V": {"r²SCAN+rVV10": -0.25, "r²SCAN": -0.31, "PBEsol": -0.19, "LDA": -0.17, "HSE06": -0.34, "methods_agree_on_the_sign": "yes"}, "the tetragonal phase's mean static permittivity": {"r²SCAN+rVV10": -39.1, "r²SCAN": -68.3, "PBEsol": -42.3, "LDA": -19.6, "HSE06": -35.2, "methods_agree_on_the_sign": "yes"}, "the monoclinic phase's mean static permittivity": {"r²SCAN+rVV10": 0.8, "r²SCAN": 0.9, "PBEsol": 0.9, "LDA": 0.7, "HSE06": 0.8, "methods_agree_on_the_sign": "yes"}}, "r²SCAN+rVV10_structure_of_the_polar_phase": {"cell_A": [[10.471, 0.0, 0.0], [0.0, 10.051, 0.0], [0.0, 0.0, 10.107]], "fractional_positions": {"Lu": "0.9861 0.9926 0.9982; 0.5136 0.7588 0.7475; 0.4836 0.4948 0.4995; 0.2355 0.2546 0.0014", "Hf": "0.9815 0.9924 0.4991; 0.0135 0.7590 0.7479; 0.0127 0.7596 0.2478; 0.9858 0.4918 0.9995; 0.9840 0.4934 0.5000; 0.0175 0.2576 0.7484; 0.0182 0.2577 0.2502; 0.7650 0.9905 0.7525; 0.7660 0.9903 0.2490; 0.7348 0.7612 0.0016; 0.7307 0.7617 0.5009; 0.7677 0.4917 0.2464; 0.7339 0.2564 0.0002; 0.7349 0.2588 0.4989; 0.4825 0.9870 0.0006; 0.4842 0.9921 0.5033; 0.5171 0.7591 0.2513; 0.4844 0.4918 0.9997; 0.5151 0.2586 0.7495; 0.2649 0.9897 0.7507; 0.2647 0.9904 0.2483; 0.2344 0.7579 0.0006; 0.2333 0.7619 0.5025; 0.2335 0.2591 0.5019", "Ta": "0.7678 0.4907 0.7507; 0.5183 0.2581 0.2498; 0.2679 0.4890 0.7532; 0.2666 0.4913 0.2502", "O": "0.8658 0.8466 0.8702; 0.8810 0.8566 0.6243; 0.8669 0.8563 0.3751; 0.8758 0.8493 0.1284; 0.9328 0.5832 0.8114; 0.8135 0.5891 0.5779; 0.9333 0.5905 0.3206; 0.8167 0.5876 0.0670; 0.8615 0.3597 0.8719; 0.8841 0.3583 0.6255; 0.8655 0.3582 0.3754; 0.8849 0.3559 0.1234; 0.9276 0.0937 0.8107; 0.8139 0.0909 0.5656; 0.9307 0.0912 0.3201; 0.8068 0.0896 0.0716; 0.6235 0.8956 0.8789; 0.6328 0.9061 0.6223; 0.6167 0.8983 0.3740; 0.6290 0.8945 0.1270; 0.6894 0.6454 0.8187; 0.5667 0.6735 0.5564; 0.6834 0.6586 0.3171; 0.5663 0.6597 0.0665; 0.6183 0.3978 0.8729; 0.6428 0.3966 0.6294; 0.6125 0.3863 0.3671; 0.6341 0.3918 0.1245; 0.6793 0.1603 0.8224; 0.5634 0.1675 0.5670; 0.6800 0.1630 0.3138; 0.5596 0.1648 0.0771; 0.3639 0.8587 0.8791; 0.3754 0.8600 0.6217; 0.3674 0.8589 0.3740; 0.3839 0.8461 0.1253; 0.4237 0.5833 0.8228; 0.3083 0.5932 0.5848; 0.4250 0.5891 0.3069; 0.3110 0.5824 0.0731; 0.3676 0.3592 0.8709; 0.3759 0.3542 0.6290; 0.3610 0.3545 0.3665; 0.3918 0.3582 0.1321; 0.4322 0.0916 0.8216; 0.3165 0.0914 0.5676; 0.4374 0.1011 0.3184; 0.3191 0.0777 0.0744; 0.1211 0.8842 0.8702; 0.1293 0.8974 0.6234; 0.1149 0.8896 0.3749; 0.1377 0.8873 0.1289; 0.1827 0.6483 0.8161; 0.0626 0.6647 0.5638; 0.1859 0.6507 0.3158; 0.0621 0.6632 0.0636; 0.1185 0.3993 0.8712; 0.1354 0.4009 0.6274; 0.1214 0.3991 0.3764; 0.1348 0.4086 0.1328; 0.1778 0.1561 0.8117; 0.0631 0.1669 0.5641; 0.1836 0.1579 0.3226; 0.0633 0.1679 0.0792"}}, "notes_on_the_results": {"doubts": ["In r²SCAN+rVV10, r²SCAN, PBEsol and HSE06 the tetragonal cell has distorted with the cell's own period, and only 75 to 79% of the Hf and Zr that could have eight bonds keep them. That can halve its permittivity."]}, "run_times": ["one phase's search with PET-MAD, and its r²SCAN+rVV10 relaxations in our DFT code, 3 runs (96 atoms): 211 to 827 s each on 4 vCPUs (AMD EPYC).", "one phase's search with PET-MAD, and its r²SCAN+rVV10 relaxations in our DFT code, 3 runs (96 atoms): 184 to 351 s each on 8 vCPUs (AMD EPYC).", "r²SCAN+rVV10 relaxations and responses to fields and strains, for 3 phases, in our DFT code (96 atoms): 2,950 s on 16 vCPUs (AMD EPYC).", "the phases relaxed again in r²SCAN, in our DFT code, with steps from PET-MAD (96 atoms): 206 s on 8 vCPUs (Intel Xeon).", "r²SCAN relaxations and responses to fields and strains, for 3 phases, in our DFT code (96 atoms): 2,587 s on 16 vCPUs (AMD EPYC).", "the phases relaxed again in PBEsol, in our DFT code, with steps from PET-MAD (96 atoms): 100 s on 8 vCPUs (AMD EPYC).", "PBEsol relaxations and responses to fields and strains, for 3 phases, in our DFT code (96 atoms): 1,316 s on 16 vCPUs (AMD EPYC).", "the phases relaxed again in LDA, in our DFT code, with steps from PET-MAD (96 atoms): 125 s on 8 vCPUs (AMD EPYC).", "LDA relaxations and responses to fields and strains, for 3 phases, in our DFT code (96 atoms): 1,514 s on 16 vCPUs (AMD EPYC).", "HSE06 relaxations and responses to fields and strains, for 3 phases, in our DFT code (96 atoms): 524 s on one H200."]}